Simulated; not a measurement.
{"formula": "Ba2La2CoW2O12", "space_group": "R-3m", "property": "magnetic ground state among collinear orders", "method": {"name": "r²SCAN+U (U = 2.3 eV on Co and 3 eV on W)", "program": "dft", "known_error": "On oxides and halides with a U in our tests, it told rightly whether a magnet has a net moment or is an antiferromagnet in 158 of 184, missed measured ordered moments by 0.3 μB on average, and gave an order to 10 of 11 that really have none. Its competing phases and elements may have used any of our builds. Put on one zero, their energies agreed within 0.13 meV per atom in nine of ten, but about one magnetic run in fifty ended in another state."}, "notes": ["The moments are spins alone, and a site's is that within a sphere whose radius is about 0.4 of its atom's shortest bond.", "A label such as O1 counts that element's sites, in the structure's order.", "The values with spin–orbit coupling rest on a further run, with no atom moved and the spins started along c. All the others leave it out.", "In our tests on oxides, the gap in r²SCAN with a U missed measured ones by 0.5 eV on average, and was about as often too wide as too narrow."], "caution": "Some of these results are doubtful; see the notes after them.", "values": {"magnetic_order": "ferromagnetic", "kind_of_order_is_decided_in_this_method": false, "net_moment_μB_per_formula_unit": 3.0, "magnetisation_T": 0.14, "site_moments_μB": {"Co": 2.6, "O1": 0.03}, "with_spin_orbit": {"sizes_of_spin_moments_μB": {"Co": 2.6}, "net_spin_moment_μB_per_formula_unit": 3.0}, "without_it_on_the_same_k_points": {"sizes_of_spin_moments_μB": {"Co": 2.6}, "net_spin_moment_μB_per_formula_unit": 3.0}}, "measured": ["Measured on Ba2La2CoW2O12 (R-3): saturation moment per atom 0.1158 μB (powder, 1.8 K, SQUID magnetisation)."], "structure": {"cell": {"a": 5.669, "c": 27.461}, "sites": [["Ba", "6c", 0, 0, 0.1334], ["La", "6c", 0, 0, 0.294], ["Co", "3a", 0, 0, 0], ["W", "6c", 0, 0, 0.4191], ["O", "18h", 0.1543, 0.8457, 0.6281], ["O", "18h", 0.1677, 0.8323, 0.2157]], "relaxed_in": "r²SCAN+U (U = 2.3 eV on Co and 3 eV on W)", "starting_structure": "a calculated one from the Open Quantum Materials Database"}, "ground_state": {"method": "r²SCAN+U", "program": "dft", "energy_above_hull_meV_per_atom": 25}, "notes_on_the_results": {"notes": ["The lowest orders that were compared lie within 1 meV per magnetic atom of each other, so in this method the crystal would order only below about 10 K, if at all, unless other pairs of spins couple more strongly.", "The magnetic order is undecided, since the lowest states are too close to rank with confidence. One of them has opposed spins and no net moment, and the values are for another.", "This is the lowest state found from five collinear starts. With the full k-points, and relaxed only where that promised a gain, the best other state, in which the share of Co–Co pairs that are opposed is none at 5.67 Å and all at 9.72 Å, lies within 0.1 meV per Co of it.", "The electrons with a U may settle in several states, and this is the lowest that a search found in this cell."]}}